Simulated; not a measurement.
{"series": "Knocking atoms off bare θ-TaN(0001), ending in Ta, along the normal", "what_changes": "the kicked atoms", "about": "These values are gathered from the members' own records, and the series may have further members that aren't given here. A pair of members is compared in the methods that have both. The methods disagree on it if two put it in opposite orders, each by more than any stated margin, and it's otherwise too close to tell if one is within that margin. Signs are counted likewise. A percentage is null where the mean size is within the margin. Agreement between methods doesn't show that they're right.", "quantities": [{"quantity": "the frozen removal energy, in eV", "methods_and_checks": ["In VASP, on few k-points. The energy to take the kicked atoms far away with every atom frozen, theirs and the slab's, as single points on the r²SCAN structure. The slab and the free atoms are each neutral, and each the lowest that a few starting spins led to. The other methods start from r²SCAN's electronic states, and only rVV10 has long-range dispersion. Nothing relaxes, so it's more than a desorption energy. It can't be measured."], "members": [{"member": "N from atom 60, with 6 bonds to Ta", "note": "Its own record lists doubts.", "r²SCAN": 9.27, "r²SCAN+rVV10": 9.45, "PBEsol": 9.93, "RPBE": 8.65}, {"member": "Ta from atom 72, with 3 bonds to N", "r²SCAN": 10.61, "r²SCAN+rVV10": 11.02, "PBEsol": 11.81, "RPBE": 9.74}], "agreement": {"margin": 0.1, "all methods": {"on_each_member's_sign": {"agree": 2, "disagree": 0}, "on_each_pair's_order": {"agree": 1, "disagree": 0}}, "r²SCAN+rVV10 against r²SCAN": {"on_each_member's_sign": {"agree": 2, "disagree": 0}, "on_each_pair's_order": {"agree": 1, "disagree": 0}, "mean_difference": 0.295, "mean_absolute_difference_as_percent_of_the_mean_size": 3.0, "mean_absolute_difference_in_changes_between_members_as_percent_of_their_mean_size": 17.2}, "PBEsol against r²SCAN": {"on_each_member's_sign": {"agree": 2, "disagree": 0}, "on_each_pair's_order": {"agree": 1, "disagree": 0}, "mean_difference": 0.93, "mean_absolute_difference_as_percent_of_the_mean_size": 9.4, "mean_absolute_difference_in_changes_between_members_as_percent_of_their_mean_size": 40.3}, "RPBE against r²SCAN": {"on_each_member's_sign": {"agree": 2, "disagree": 0}, "on_each_pair's_order": {"agree": 1, "disagree": 0}, "mean_difference": -0.745, "mean_absolute_difference_as_percent_of_the_mean_size": 7.5, "mean_absolute_difference_in_changes_between_members_as_percent_of_their_mean_size": 18.7}}}]}